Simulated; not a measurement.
{"formula": "Ca2SnO4", "space_group": "Imma", "property": "dielectric response", "method": {"name": "r²SCAN perturbation theory, at 0 K", "program": "dft", "known_error": "In our tests against measurements, in r²SCAN, electronic permittivities of main-group and closed-shell compounds were typically 4% too high (65 crystals), and static ones under 20 were 4% off (85, mostly measured at room temperature)."}, "notes": ["The indices and the reflectance, at normal incidence, hold well below the gap and above the vibrations, and the polarisability is by Clausius and Mossotti's relation. A single permittivity is a mean over directions, and the single index and the reflectance follow from the mean electronic permittivity. The principal indices are listed lowest first, and the birefringence is their spread.", "Tensors have x along a and y in the plane of a and b, and a Born tensor is that of the atom at its site's listed position, with a row for each direction of the field. An element's sites are numbered in the structure's order.", "The listed frequencies are harmonic, at Γ and transverse, with each degenerate set given once. Stability away from Γ wasn't calculated.", "The values leave out spin–orbit coupling.", "The remaining notes are on the crystal's structure and ground state.", "The gap in r²SCAN is typically 20 to 30% too narrow, by our tests."], "structure": {"cell": {"a": 6.474, "b": 6.645, "c": 9.523}, "sites": [["Ca", "4a", 0, 0, 0], ["Ca", "4e", 0, 0.25, 0.6114], ["Sn", "4c", 0.25, 0.25, 0.25], ["O", "8h", 0, 0.0373, 0.2486], ["O", "8i", 0.24, 0.25, 0.0364]], "relaxed_in": "r²SCAN", "starting_structure": "a guess, made by putting other elements into another crystal's structure, and relaxing or resizing it with learned potentials"}, "values": {"static_permittivity": 9.39, "electronic_permittivity": 3.4, "ionic_permittivity": 5.99, "refractive_index": 1.84, "principal_refractive_indices": [1.796, 1.848, 1.889], "birefringence": 0.094, "reflectance_below_the_gap": 0.088, "electronic_polarisability_Å3_per_formula_unit": 10.9, "static_permittivity_tensor": [[10.6, 0, 0], [0, 9.36, 0], [0, 0, 8.2]], "electronic_permittivity_tensor": [[3.57, 0, 0], [0, 3.22, 0], [0, 0, 3.42]], "born_charges_e": [{"site": "Ca1", "mean": 2.27, "tensor": [[2.17, 0, 0], [0, 2.43, 0.68], [0, 0.76, 2.22]]}, {"site": "Ca2", "mean": 2.38, "tensor": [[2.22, 0, 0], [0, 2.45, 0], [0, 0, 2.48]]}, {"site": "Sn", "mean": 3.72, "tensor": [[4.6, 0, 0.17], [0, 2.85, 0], [0.17, 0, 3.72]]}, {"site": "O1", "mean": -2.11, "tensor": [[-2.38, 0, 0], [0, -2.14, 0.09], [0, 0.14, -1.82]]}, {"site": "O2", "mean": -2.08, "tensor": [[-2.11, 0, 0.13], [0, -1.73, 0], [0.09, 0, -2.38]]}], "infrared_active_frequencies_cm-1": [128, 131, 156, 161, 177, 223, 287, 304, 331, 338, 343, 358, 361, 386, 414, 437, 439, 500, 543, 585], "permittivity_that_each_adds": [0.09, 0.0, 0.0, 0.59, 0.1, 0.12, 0.38, 0.1, 1.03, 1.03, 0.0, 0.71, 0.65, 0.17, 0.16, 0.42, 0.08, 0.13, 0.04, 0.18], "other_optical_frequencies_cm-1": [115, 194, 209, 212, 216, 294, 304, 324, 333, 350, 352, 389, 433, 445, 452, 469, 509, 571, 610], "highest_polar_longitudinal_frequency_cm-1": 679}, "ground_state": {"method": "r²SCAN", "program": "dft", "energy_above_hull_meV_per_atom": 77, "magnetic_order": "none"}, "notes_on_the_results": {"notes": ["Of the 5.99 that the ions add to the mean permittivity, 1.03 comes from the vibration at 331 cm⁻¹ (kinetic energy 42% Ca, 38% O and 20% Sn), 1.03 from that at 338 cm⁻¹ (48% Ca and 43% O) and 0.71 from that at 358 cm⁻¹ (61% Ca and 33% O). The lowest vibration that adds 0.1 or more is at 161 cm⁻¹ (80% Ca and 20% O), and adds 0.59. The polar vibrations' mean frequency, weighted by what each adds and taken over inverse squares, is 292 cm⁻¹. That leaves out those under 161 cm⁻¹, which together add only 0.09.", "The lowest optical vibration's kinetic energy is 72% Sn, 17% Ca and 11% O, and the highest one's 99% O.", "The structure's symmetry forbids piezoelectricity.", "The remaining notes are on the crystal's structure and ground state.", "The crystal lies 77 meV per atom above another structure of this formula, a measured one (COD 1529022) in space group Pbam."]}, "run_times": {"this_property": ["r²SCAN DFPT Γ-point phonons, permittivity and Born charges with their ground state (14 atoms, 48 k-points, further k-points of its own for the field's response): 21 s on 16 vCPUs (AMD EPYC)."]}}